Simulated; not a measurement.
{"formula": "Sr16V8O31", "space_group": "P1", "property": "refractive index and optical absorption", "method": {"name": "r²SCAN+U by independent particles, moved to HSE06's gap, without excitons, local fields, phonons or spin–orbit coupling", "program": "dft", "known_error": "We have no test on magnets, and in our tests on 54 other crystals with direct gaps over 1.2 eV, it missed the refractive index measured below the gap by 3% on average."}, "notes": ["HSE06 can hold up moments and open a false gap in a compound that is really a metal, as many with one d electron or a mixed valence are.", "The onsets share the error of HSE06's gap. In our tests on seven magnetic oxides of Ti or V, HSE06's gap was 0.9 to 2.2 eV wider than the measured one.", "Coordinates of k are in the reciprocal axes of the conventional cell.", "The remaining notes are on the crystal's structure and ground state.", "In our tests on oxides, the gap in r²SCAN with a U missed measured ones by 0.5 eV on average, and was about as often too wide as too narrow.", "r²SCAN+U can choose the wrong magnetic order, or give one to a crystal that really has none.", "With a U, an order of the d orbitals can distort a crystal far more than it really does."], "caution": "Some of these results are doubtful; see the notes after them.", "values": {"refractive_index_at_long_wavelengths": 2.27, "electronic_permittivity": 5.15, "refractive_index_at_589_nm": 2.71, "refractive_index_at_589_nm_by_polarisation": {"at 59° from b": 2.29, "at 24° from a": 2.16, "at 31° from b": 3.54}, "birefringence_at_long_wavelengths": 0.313, "birefringence_at_589_nm": 1.382, "abbe_number": null, "onset_of_direct_absorption_at_1_per_μm_eV": 1.68, "onset_above_band_gap_eV": 0.1, "onset_of_direct_absorption_at_10_per_μm_eV": 1.68, "direct_absorption_at_589_nm_per_μm": 16, "efficiency_of_an_ideal_solar_cell_0.5_μm_thick_by_direct_absorption_percent": 27.1}, "structure": {"cell": {"a": 6.853, "b": 10.904, "c": 11.659, "alpha": 62.24, "beta": 77.63, "gamma": 89.97}, "sites": [["Sr", "1a", 0, 0, 0], ["Sr", "1a", 0.0011, 0.4966, 0.9991], ["Sr", "1a", 0.1899, 0.0585, 0.3896], ["Sr", "1a", 0.1935, 0.5638, 0.3854], ["Sr", "1a", 0.2338, 0.3657, 0.7576], ["Sr", "1a", 0.2589, 0.8848, 0.745], ["Sr", "1a", 0.4335, 0.4257, 0.1477], ["Sr", "1a", 0.4354, 0.9287, 0.144], ["Sr", "1a", 0.5043, 0.2464, 0.4979], ["Sr", "1a", 0.5091, 0.7691, 0.4869], ["Sr", "1a", 0.6794, 0.2905, 0.9037], ["Sr", "1a", 0.6925, 0.8132, 0.8878], ["Sr", "1a", 0.7544, 0.1295, 0.2463], ["Sr", "1a", 0.7634, 0.6342, 0.2371], ["Sr", "1a", 0.936, 0.1745, 0.6407], ["Sr", "1a", 0.957, 0.6945, 0.6329], ["V", "1a", 0.2216, 0.2158, 0.0698], ["V", "1a", 0.222, 0.7164, 0.0695], ["V", "1a", 0.4682, 0.0909, 0.821], ["V", "1a", 0.4694, 0.5956, 0.8241], ["V", "1a", 0.7236, 0.4638, 0.5641], ["V", "1a", 0.7237, 0.9696, 0.5675], ["V", "1a", 0.9701, 0.8437, 0.3181], ["V", "1a", 0.9727, 0.3427, 0.3169], ["O", "1a", 0.0893, 0.0218, 0.2009], ["O", "1a", 0.0933, 0.7777, 0.1953], ["O", "1a", 0.103, 0.2779, 0.1879], ["O", "1a", 0.1028, 0.5347, 0.188], ["O", "1a", 0.2098, 0.801, 0.4005], ["O", "1a", 0.2156, 0.3123, 0.397], ["O", "1a", 0.2283, 0.1316, 0.7392], ["O", "1a", 0.2735, 0.6195, 0.7279], ["O", "1a", 0.3338, 0.15, 0.9539], ["O", "1a", 0.3413, 0.8985, 0.9463], ["O", "1a", 0.3518, 0.4038, 0.9371], ["O", "1a", 0.3545, 0.6518, 0.9423], ["O", "1a", 0.46, 0.175, 0.1512], ["O", "1a", 0.4598, 0.6758, 0.1508], ["O", "1a", 0.4827, 0.0111, 0.4878], ["O", "1a", 0.4832, 0.5152, 0.5204], ["O", "1a", 0.5902, 0.2831, 0.6979], ["O", "1a", 0.602, 0.0264, 0.6895], ["O", "1a", 0.6025, 0.7757, 0.6899], ["O", "1a", 0.7068, 0.0483, 0.9], ["O", "1a", 0.7127, 0.5455, 0.8688], ["O", "1a", 0.7298, 0.8805, 0.2409], ["O", "1a", 0.7385, 0.3891, 0.2315], ["O", "1a", 0.8423, 0.4129, 0.4432], ["O", "1a", 0.8454, 0.6615, 0.4461], ["O", "1a", 0.8464, 0.9102, 0.4453], ["O", "1a", 0.85, 0.1584, 0.4422], ["O", "1a", 0.9159, 0.4423, 0.6594], ["O", "1a", 0.9666, 0.9278, 0.649], ["O", "1a", 0.9773, 0.2557, 0.9899], ["O", "1a", 0.9834, 0.7516, 0.9863]], "relaxed_in": "r²SCAN+U (U = 1 eV on V)", "starting_structure": "a calculated one from the Materials Project"}, "ground_state": {"method": "r²SCAN+U", "program": "dft", "energy_above_hull_meV_per_atom": 0, "magnetic_order": "ferrimagnetic", "kind_of_order_is_decided_in_this_method": false}, "notes_on_the_results": {"notes": ["Every transition is moved up by 1.01 eV, which makes the least direct gap 1.68 eV, as in HSE06. The band gap in HSE06 is 1.58 eV, and without phonons nothing is absorbed between the two.", "The transition across r²SCAN+U's least direct gap, at the zone-boundary point k = (0, 0.5, 0.5), is weak: its Kane energy 2|p|²/m is 0.32 eV, as a mean over polarisations. No transition at that point up to 3.0 eV higher has a mean Kane energy of 1 eV. But absorption is strong just above that gap, so the transition across the least direct gap doesn't describe the edge.", "Some polarisation reaches 1 per μm at 1.68 eV, and at 2.32 eV all of them do, a spread of 0.64 eV. The first polarisation lies at 49° from b and the last at 21° from a, 88° apart.", "Up to 9 eV, the mean ε₂, smoothed, has peaks of 3.2 at 1.8 eV, 3.5 at 2.1 eV and 4.7 at 8.4 eV.", "Light of 589 nm lies above the direct gap, so the index there is the real part of a complex one, which we haven't tested and which can change fast with the wavelength. The mean index doesn't rise from 656 nm to 486, where it is 2.53 and 1.93, so it has no Abbe number.", "Sunlight (AM1.5G) offers 26.2 mA/cm² above the band gap of 1.58 eV, of which a film 500 nm thick on a mirror, with no reflection at its front, absorbs 23.0 by direct transitions. With only the radiative loss of a perfect absorber with that gap, a film's efficiency would be 27.1%. That is as uncertain as the absorption near the edge.", "The shift exceeds the gap that it corrects, so the strength of the absorption near the edge is uncertain. Where that absorption is strong, the index is uncertain too, even at long wavelengths. In a magnet one shift for all transitions is crude, and those within an ion's own shell, which colour many such crystals, are missing.", "The remaining notes are on the crystal's structure and ground state.", "The crystal's relaxation began in space group P-1 with 55 atoms in the primitive cell, and didn't keep that symmetry.", "The magnetic order is undecided, since the runs disagree on how the lowest states rank.", "Against the structure on which the magnetic orders were first compared, the lowest one's relaxation shifts atoms by up to 0.07 Å."]}, "run_times": {"this_property": ["HSE06 single point with band energies (55 atoms, 12 k-points, bands at 7 k-points, spin-polarised): 6.1 min on 32 vCPUs (AMD EPYC).", "r²SCAN+U single point with independent-particle optics (55 atoms, 72 k-points, 281 empty bands, spin-polarised): 3.9 h on 32 vCPUs (AMD EPYC).", "r²SCAN+U single point with independent-particle optics (55 atoms, 72 k-points, 1 k-point for the optics, 190 empty bands, spin-polarised): 22 min on 16 vCPUs (AMD EPYC).", "Together these used 134 vCPU-hours."]}}